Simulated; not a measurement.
{"formula": "C8H22I6N2Pb", "space_group": "P2_1/c", "property": "refractive index and optical absorption", "method": {"name": "r²SCAN with spin–orbit coupling, by independent particles, with the shift that would give HSE06's gap without the coupling, and without excitons, local fields or phonons", "program": "dft", "known_error": "In our tests it missed 15 measured gaps of compounds of Tl, Pb or Bi by 0.4 eV on average, mostly too low, and eight refractive indices were 4% too high."}, "notes": ["Each transition is smeared by 0.1 eV, which limits how well an onset is placed.", "Local fields would lower the index and the absorption most for light polarised perpendicular to its layers. In our tests on four layered semiconductors, that index less the one within the layers was 0.2 to 0.6 too high, so a large birefringence may be half the real one, and a small one many times too small or of the wrong sign.", "In our tests on five halides of Tl or Pb, HSE06's gap with the coupling was 0.4 to 1.0 eV narrower than the measured one.", "The remaining notes are on the crystal's structure and ground state.", "Without spin–orbit coupling, the gap in r²SCAN+rVV10 of a halide of Tl or Pb is typically about 10% too narrow.", "With spin–orbit coupling a gap in r²SCAN+rVV10 is usually too narrow, so it needn't be nearer the real one than the gap without."], "caution": "Some of these results are doubtful; see the notes after them.", "structure": {"cell": {"a": 15.336, "b": 8.115, "c": 9.062, "beta": 92.04}, "sites": [["N", "4e", 0.1743, 0.0124, 0.4208], ["H", "4e", 0.126, 0.5421, 0.98], ["H", "4e", 0.1564, 0.0114, 0.3102], ["H", "4e", 0.1785, 0.1348, 0.4529], ["H", "4e", 0.2493, 0.6309, 0.1762], ["H", "4e", 0.2505, 0.7007, 0.9132], ["H", "4e", 0.2856, 0.0707, 0.6421], ["H", "4e", 0.3054, 0.514, 0.8723], ["H", "4e", 0.3854, 0.6877, 0.3558], ["H", "4e", 0.3944, 0.7401, 0.0902], ["H", "4e", 0.4035, 0.0266, 0.8303], ["H", "4e", 0.4269, 0.5349, 0.0569], ["Pb", "2a", 0, 0, 0], ["C", "4e", 0.2599, 0.5723, 0.9462], ["C", "4e", 0.2912, 0.5578, 0.1062], ["C", "4e", 0.3864, 0.6123, 0.1259], ["C", "4e", 0.4151, 0.5958, 0.2863], ["I", "4e", 0.039, 0.6777, 0.193], ["I", "4e", 0.2062, 0.0672, 0.0323], ["I", "4e", 0.4459, 0.1302, 0.1754]], "relaxed_in": "r²SCAN+rVV10", "starting_structure": "a measured one from the Crystallography Open Database"}, "values": {"refractive_index_at_long_wavelengths": 2.01, "electronic_permittivity": 4.02, "refractive_index_at_589_nm": 2.19, "refractive_index_at_589_nm_by_polarisation": {"along b": 2.15, "at 30° from c": 2.18, "at 32° from a": 2.24}, "birefringence_at_long_wavelengths": 0.108, "birefringence_at_589_nm": 0.096, "abbe_number": null, "onset_of_direct_absorption_at_1_per_μm_eV": 2.06, "onset_above_band_gap_eV": 0.0, "onset_of_direct_absorption_at_10_per_μm_eV": 2.87, "direct_absorption_at_589_nm_per_μm": 1.4, "efficiency_of_an_ideal_solar_cell_0.5_μm_thick_by_direct_absorption_percent": 19.6}, "ground_state": {"method": "r²SCAN+rVV10", "program": "dft", "energy_above_hull_meV_per_atom": 59, "magnetic_order": "none"}, "notes_on_the_results": {"notes": ["Every transition is moved up by 0.30 eV, which without the coupling would make the least direct gap 2.80 eV, as in HSE06. The coupling narrows r²SCAN's least direct gap by 0.74 eV, to 1.77 eV, which the shift makes 2.06 eV. It narrows r²SCAN's band gap by 0.74 eV, and the same change turns the 2.80 eV in HSE06 into 2.06 eV.", "The absorption at 589 nm is rough: near that height above the edge, a sum on this k-mesh without the coupling is up to 60% off the converged absorption. The absorption that is given below without the coupling is the converged one.", "Some polarisation reaches 1 per μm at 2.06 eV, and at 2.36 eV all of them do, a spread of 0.30 eV. The first polarisation lies along b and the last nearly perpendicular to the bc plane, 90° apart. In between, the strongest absorption falls back to 1.9 per μm, at 2.16 eV.", "Up to 9 eV, the mean ε₂, smoothed by 0.1 eV, has peaks of 2.8 at 4.2 eV and 4.8 at 7.3 eV.", "Light of 589 nm lies above the direct gap, so the index there is the real part of a complex one, which we haven't tested and which can change fast with the wavelength. The mean index rises by 0.0347 from 656 to 486 nm, for an Abbe number of 34.3, which doesn't count, since the crystal absorbs at or near those wavelengths.", "Sunlight (AM1.5G) offers 13.2 mA/cm² above the band gap of 2.06 eV, of which a film 500 nm thick on a mirror, with no reflection at its front, absorbs 12.1. With only the radiative loss of a perfect absorber with that gap, a film's efficiency would be 19.6%.", "Without the coupling, by the same functional and shift, absorption would reach 1 per μm at 2.94 eV, which is 0.14 eV above its band gap of 2.80 eV; the spread between polarisations would be 0.65 eV; the index at 589 nm would be 2.07; the Abbe number would be 10.2; a film's efficiency would be 5.9%.", "The remaining notes are on the crystal's structure and ground state.", "The ground state's band edges weren't searched for again with spin–orbit coupling, so its gap with that may be too wide."]}, "run_times": {"this_property": ["r²SCAN single point, 2 runs (78 atoms): 15 s (8 k-points) and 20 s (36 k-points) on 16 vCPUs (AMD EPYC).", "r²SCAN single point with band energies, 2 runs (78 atoms, 8 k-points): 13 s (bands at 7 k-points) and 25 s (bands at 32 k-points) on 16 vCPUs.", "HSE06 single point with band energies (78 atoms, 4 k-points, bands at 6 k-points): 45 s on 32 vCPUs (AMD EPYC).", "r²SCAN+SOC single point with band energies (78 atoms, 8 k-points, with a search for the band edges over many further k-points): 68 s on 16 vCPUs (AMD EPYC).", "r²SCAN+SOC single point with independent-particle optics (78 atoms, 12 k-points, 96-point k-mesh for the optics, 834 bands): 13 min on 16 vCPUs (AMD EPYC).", "r²SCAN single point with independent-particle optics, 2 runs (78 atoms, 417 bands): 92 s (12 k-points, 96-point k-mesh for the optics) and 99 s (18 k-points, k·p interpolation between the k-points) on 16 vCPUs (AMD EPYC).", "Together these used 5.3 vCPU-hours."]}}